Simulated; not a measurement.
{"formula": "ZnSe", "space_group": "F-43m", "property": "refractive index and optical absorption", "method": {"name": "r²SCAN by independent particles, moved to HSE06's gap, without excitons, local fields, phonons or spin–orbit coupling", "program": "dft", "known_error": "In our tests on 54 crystals with direct gaps over 1.2 eV, it missed the refractive index measured below the gap by 3% on average, while Abbe numbers were about a quarter too high, and absorption near the edge was often only half the measured."}, "notes": ["The onsets share the error of HSE06's gap. In our tests on 150 semiconductors to which it gave 1 to 4 eV, HSE06 missed the measured gap by 0.3 eV on average, and was up to about 1 eV too narrow in ionic ones.", "The remaining notes are on the crystal's structure and ground state.", "The gap in r²SCAN is typically 20 to 30% too narrow, by our tests."], "caution": "Some of these results are doubtful; see the notes after them.", "structure": {"cell": {"a": 5.666}, "sites": [["Zn", "4a", 0, 0, 0], ["Se", "4c", 0.25, 0.25, 0.25]], "relaxed_in": "r²SCAN", "starting_structure": "a measured one from the Crystallography Open Database"}, "values": {"refractive_index_at_long_wavelengths": 2.46, "electronic_permittivity": 6.06, "refractive_index_at_589_nm": 2.63, "abbe_number": null, "onset_of_direct_absorption_at_1_per_μm_eV": 2.44, "onset_above_band_gap_eV": 0.03, "onset_of_direct_absorption_at_10_per_μm_eV": 3.69, "direct_absorption_at_589_nm_per_μm": 0, "efficiency_of_an_ideal_solar_cell_0.5_μm_thick_by_direct_absorption_percent": 13.1}, "measured": ["The measured electronic permittivity is 5.9 (quoted by Riemelmoser et al., Nature Communications, 2026).", "The measured refractive index is 2.403, for light of 10.5 μm, at 293 K, on a vapour-deposited specimen (quoted by Durvasula and Murarka, GACIAC HB-84-01, 1984).", "An index that is measured with visible or near-infrared light lies above its long-wavelength limit, and the more so the nearer the light is to the gap.", "Measured: electronic permittivity 5.7.", "Measured: electronic permittivity 6.1 (300 K).", "Measured: refractive index 2.66 (wavelength given as 500-600 nm).", "Measured: refractive index 2.6 (cubic, single crystal, at 633 nm).", "Measured: refractive index 2.4 (mean value)."], "ground_state": {"method": "r²SCAN", "program": "dft", "energy_above_hull_meV_per_atom": 0, "magnetic_order": "none"}, "notes_on_the_results": {"notes": ["Every transition is moved up by 0.55 eV, which makes the least direct gap 2.42 eV, as in HSE06. That is also its band gap.", "The transition across r²SCAN's least direct gap, at Γ, is allowed: its Kane energy 2|p|²/m is 13 eV, as a mean over polarisations. That is summed over the 3 transitions within about 0.03 eV of the lowest.", "Up to 9 eV, the mean ε₂, smoothed, has peaks of 7.1 at 4.7 eV, 20 at 6.4 eV and 9.0 at 8.0 eV.", "The index rises by 0.1953 from 656 to 486 nm, for an Abbe number of 8.4, which doesn't count, since the crystal absorbs at or near those wavelengths.", "Sunlight (AM1.5G) offers 7.2 mA/cm² above the band gap of 2.42 eV, of which a film 500 nm thick on a mirror, with no reflection at its front, absorbs 6.7. With only the radiative loss of a perfect absorber with that gap, a film's efficiency would be 13.1%.", "Spin–orbit coupling, which is left out, narrows the least direct gap by 0.14 eV, and may move the onsets by as much."]}, "run_times": {"this_property": ["HSE06 single point (2 atoms, 6×6×6 k-mesh): 3 s on 16 vCPUs (Intel Xeon).", "r²SCAN single point with independent-particle optics, 2 runs (2 atoms, 7×7×7 k-mesh): 2 s (1 k-point for the optics, 5 empty bands) and 4 s (10 empty bands) on 4 vCPUs (Intel Xeon).", "Together these used 72 vCPU-seconds."]}}